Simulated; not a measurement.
{"formula": "Sb2O5", "space_group": "C2/c", "property": "lattice thermal conductivity", "of": {"temperature_K": 600}, "method": {"name": "the phonons' Boltzmann equation with three-phonon, four-phonon and isotope scattering, and wave-like tunnelling between branches, on forces from r²SCAN", "program": "The DFT code, phono3py 4.13 and FourPhonon 1.3, with our own scripts for the force constants", "known_error": "In our test of r²SCAN near 300 K on 44 crystals that are bonded in three dimensions, it lay typically 13% above single crystals' measured values and 50% above polycrystals', and one in ten was off by a factor of 2."}, "notes": ["The conductivity is a mean over directions, for the perfect lattice as it is at 0 K, whether or not that survives to this temperature.", "The force constants were fitted to the forces in 100 randomly displaced supercells, with Born charges found by perturbation theory with r²SCAN.", "The strongest bonds set the cubic forces' share, which says little of a loosely held atom.", "The carriers' medians are weighted by the heat that each mode carries, and that of the free path needn't be the product of the other two. These medians follow whichever modes still carry the heat, so more scattering can raise them.", "Branches are counted from the lowest at each wavevector.", "The phonons' mesh has 594 wavevectors, and a listed mode's share of the heat is that of all its equivalent wavevectors together. The modes nearest Γ also stand for the longer waves that the mesh misses, so their shares, and those of the lowest frequencies, depend on the mesh.", "Tunnelling between branches is in the conductivity, and is left out of the shares of the heat and of the medians.", "The grains' walls are taken to scatter every phonon. The values by axis within one grain have the bulk crystal's tunnelling.", "Wavevectors q are in the reciprocal axes of the conventional cell.", "The values leave out spin–orbit coupling.", "The remaining notes are on the crystal's structure and ground state.", "The gap in r²SCAN is typically 20 to 30% too narrow, by our tests."], "structure": {"cell": {"a": 12.697, "b": 4.807, "c": 5.447, "beta": 103.74}, "sites": [["Sb", "8f", 0.1381, 0.241, 0.2805], ["O", "4e", 0, 0.4191, 0.25], ["O", "8f", 0.1029, 0.0848, 0.951], ["O", "8f", 0.2026, 0.4209, 0.6234]], "relaxed_in": "r²SCAN", "starting_structure": "a measured one from the Crystallography Open Database"}, "values": {"conductivity_W_per_m_K": 7.7, "conductivity_by_axis_W_per_m_K": {"a": 6.5, "b": 7.7, "c": 9.1}, "principal_conductivities_W_per_m_K": [6.4, 7.7, 9.1], "isotopically_pure_conductivity_W_per_m_K": 7.7, "conductivity_in_100_nm_grains_W_per_m_K": 5.5, "conductivity_by_axis_within_one_100_nm_grain_W_per_m_K": {"a": 4.5, "b": 5.6, "c": 6.6}, "frequency_below_which_heat_is_carried_in_100_nm_grains_cm-1": {"50%": 92, "90%": 252}, "percent_of_heat_by_the_lowest_three_branches_in_100_nm_grains": 65, "lattice_thermal_diffusivity_mm2_per_s": 2.4, "isochoric_heat_capacity_MJ_per_m3_K": 3.26, "heat_carriers": {"median_free_path_nm": 30, "median_speed_km_per_s": 3.2, "median_lifetime_ps": 8.1, "percent_of_heat_capacity_that_carries_half_the_heat": 1.0}, "frequency_below_which_heat_is_carried_cm-1": {"50%": 76, "90%": 194}, "percent_of_heat_by_frequency_cm-1": {"0 to 50": 28, "50 to 100": 39, "100 to 150": 16, "150 to 200": 7, "200 to 250": 3, "250 to 300": 2, "300 to 350": 1, "over 350": 4}, "percent_of_heat_by_branch": {"1": 30, "2": 24, "3": 21, "4": 4, "5": 5, "6": 5, "7 to 42": 12}, "modes_that_carry_the_most_heat": [{"branch": 3, "at": "q = (0, 0, 1/9)", "equivalent_wavevectors": 2, "frequency_cm-1": 43, "speed_km_per_s": 6.2, "lifetime_ps": 33, "percent_of_heat": 2.5}, {"branch": 1, "at": "q = (0, 0, 1/9)", "equivalent_wavevectors": 2, "frequency_cm-1": 21, "speed_km_per_s": 3.3, "lifetime_ps": 97, "percent_of_heat": 2.1}, {"branch": 3, "at": "q = (0, 1/11, 0)", "equivalent_wavevectors": 2, "frequency_cm-1": 38, "speed_km_per_s": 5.9, "lifetime_ps": 34, "percent_of_heat": 2.0}, {"branch": 1, "at": "q = (1/3, 0, 0)", "equivalent_wavevectors": 2, "frequency_cm-1": 27, "speed_km_per_s": 2.8, "lifetime_ps": 85, "percent_of_heat": 1.8}, {"branch": 1, "at": "q = (0, 1/11, 1/9)", "equivalent_wavevectors": 4, "frequency_cm-1": 28, "speed_km_per_s": 2.9, "lifetime_ps": 58, "percent_of_heat": 1.7}, {"branch": 2, "at": "q = (0, 1/11, 1/9)", "equivalent_wavevectors": 4, "frequency_cm-1": 30, "speed_km_per_s": 3.3, "lifetime_ps": 44, "percent_of_heat": 1.7}, {"branch": 3, "at": "q = (1/3, 0, −1/9)", "equivalent_wavevectors": 2, "frequency_cm-1": 64, "speed_km_per_s": 6.2, "lifetime_ps": 17, "percent_of_heat": 1.5}, {"branch": 3, "at": "q = (1/3, 1/11, 0)", "equivalent_wavevectors": 4, "frequency_cm-1": 66, "speed_km_per_s": 5.7, "lifetime_ps": 12, "percent_of_heat": 1.5}], "heat_capacity_weighted_anharmonic_linewidth_percent_of_frequency": 2.5, "cubic_forces_at_classical_thermal_displacements_percent_of_harmonic": 19, "four_phonon_percent_of_heat_carrying_phonons_scattering": 6, "tunnelling_percent_of_conductivity": 6}, "ground_state": {"method": "r²SCAN", "program": "dft", "energy_above_hull_meV_per_atom": 0, "magnetic_order": "none"}, "notes_on_the_results": {"notes": ["The direction of the lowest principal value lies along the normal to b and c.", "The conductivity would be 7% higher without four-phonon scattering, and unchanged in the relaxation-time approximation.", "Our own correction for the longest sound waves, which phono3py's mesh samples poorly, gives 12% of the conductivity.", "Tunnelling isn't calculated again for the mean values without four-phonon scattering, with one isotope of each element and in grains, but is held at 0.49 W/(m K).", "By the fitted force constants, the lowest optical mode at Γ is 118 cm⁻¹, moving the atoms mostly along c, with 89% of its kinetic energy on Sb and 11% on O; and the lowest mode of the waves that double the cell, at the zone-boundary point q = (1, 0, 0), is 60 cm⁻¹, moving the atoms mostly along c, with 81% of its kinetic energy on Sb and 19% on O.", "A separate calculation of its harmonic spectrum, by frozen waves, found no imaginary mode at its own wavevectors."]}, "run_times": {"this_property": ["Drawing of randomly displaced supercells: 2 s on 4 vCPUs (AMD EPYC).", "r²SCAN single point, 100 runs: from 8 s (42 atoms, 16 k-points) to 25 s (70 atoms, 12 k-points) on 16 vCPUs (AMD EPYC), summing to 23 min.", "r²SCAN single point, 4 runs (42 atoms, 12 k-points): 22 to 24 s each on 4 vCPUs (AMD EPYC), summing to 90 s.", "r²SCAN DFPT permittivity and Born charges with their ground state (14 atoms, 162 k-points, further k-points of its own for the field's response): 66 s on 16 vCPUs (AMD EPYC).", "phono3py and FourPhonon, phonon Boltzmann transport with three-phonon scattering and randomly sampled four-phonon processes, after a fit of force constants to given forces (14 atoms, 594 three-phonon q-points): 6.1 min on 16 vCPUs (Intel Xeon).", "Together these used 8.2 vCPU-hours."]}}